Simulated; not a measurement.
{"formula": "Sr2Pd3In", "space_group": "R-3m", "property": "Bader charges", "method": {"name": "r²SCAN, with Bader's analysis of the density", "program": "our DFT code", "known_error": "In our tests on over 100 crystals, our DFT code's and VASP's mean charges of an element differed by 0.01 e in the median, and by about 0.3 e at most, in perchlorates, where our DFT code's match a calculation with all the electrons."}, "notes": ["A Bader charge is not an oxidation state: in a salt it's usually smaller, and in an alloy it also counts how the atoms share the space.", "Our own script averages the atoms' charges, and gives any maximum of the density on a bond between two like atoms of a non-metal or metalloid to those atoms.", "Electrons between the atoms, as in an electride, count as an atom's unless the density has a maximum there."], "values": {"mean_charges_e": {"Sr": 1.3, "Pd": -0.85, "In": -0.04}, "mean_basin_volumes_Å3": {"Sr": 18.7, "Pd": 24.0, "In": 22.1}}, "structure": {"cell": {"a": 5.89, "c": 13.134}, "sites": [["Sr", "6c", 0, 0, 0.3727], ["Pd", "9d", 0.5, 0, 0.5], ["In", "3a", 0, 0, 0]], "relaxed_in": "r²SCAN", "starting_structure": "a calculated one from the Alexandria database"}, "ground_state": {"method": "r²SCAN", "program": "our DFT code", "energy_above_hull_meV_per_atom": 20, "magnetic_order": "none"}, "run_times": {"this_property": ["Our DFT code, r²SCAN single point with Bader charges (6 atoms, 9×9×9 k-mesh): 13 s on 4 vCPUs (AMD EPYC)."]}}